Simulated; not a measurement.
{"formula": "KAuAsS3", "space_group": "C2/m", "property": "refractive index and optical absorption", "method": {"name": "r²SCAN+rVV10 by independent particles, moved to HSE06's gap, without excitons, local fields, phonons or spin–orbit coupling", "program": "dft", "known_error": "In our tests on 54 crystals with direct gaps over 1.2 eV, it missed the refractive index measured below the gap by 3% on average, while Abbe numbers were about a quarter too high, and absorption near the edge was often only half the measured."}, "notes": ["Local fields, which are strong in a molecule or a molecular ion, would lower the index most along its bonds, and can halve the birefringence. If p, d or f levels of Au form a band edge, spin–orbit coupling mixes them, which can brighten a weak or forbidden transition, though not one that parity forbids, and can shrink the spread between polarisations.", "The onsets share the error of HSE06's gap. In our tests on 150 semiconductors to which it gave 1 to 4 eV, HSE06 missed the measured gap by 0.3 eV on average, and was up to about 1 eV too narrow in ionic ones.", "Coordinates of k are in the reciprocal axes of the conventional cell.", "The remaining notes are on the crystal's structure and ground state.", "The gap in r²SCAN+rVV10 is typically 20 to 30% too narrow, by our tests."], "caution": "Some of these results are doubtful; see the notes after them.", "structure": {"cell": {"a": 12.03, "b": 6.995, "c": 8.074, "beta": 116.7}, "sites": [["K", "4i", 0.2028, 0, 0.7337], ["Au", "4g", 0, 0.2291, 0], ["As", "4i", 0.4721, 0, 0.3333], ["S", "4i", 0.2774, 0, 0.1757], ["S", "8j", 0.0699, 0.2412, 0.3158]], "relaxed_in": "r²SCAN+rVV10", "starting_structure": "a calculated one from the Alexandria database"}, "values": {"refractive_index_at_long_wavelengths": 2.42, "electronic_permittivity": 5.87, "refractive_index_at_589_nm": 2.67, "refractive_index_at_589_nm_by_polarisation": {"at 13° from a": 2.56, "at 14° from c": 2.68, "along b": 2.77}, "birefringence_at_long_wavelengths": 0.082, "birefringence_at_589_nm": 0.207, "abbe_number": null, "onset_of_direct_absorption_at_1_per_μm_eV": 2.32, "onset_above_band_gap_eV": 0.48, "onset_of_direct_absorption_at_10_per_μm_eV": 2.67, "direct_absorption_at_589_nm_per_μm": 0, "efficiency_of_an_ideal_solar_cell_0.5_μm_thick_by_direct_absorption_percent": 12.8}, "ground_state": {"method": "r²SCAN+rVV10", "program": "dft", "energy_above_hull_meV_per_atom": 31, "magnetic_order": "none"}, "notes_on_the_results": {"notes": ["Every transition is moved up by 0.68 eV, which makes the least direct gap 2.14 eV, as in HSE06. The band gap in HSE06 is 1.84 eV, and without phonons nothing is absorbed between the two.", "The transition across r²SCAN+rVV10's least direct gap, at a point near k = (0.32, 0, −0.42), is weak: its Kane energy 2|p|²/m is 0.02 eV, as a mean over polarisations. The first transition at that point whose mean Kane energy is 1 eV or more lies 0.35 eV higher.", "Some polarisation reaches 1 per μm at 2.26 eV, and at 2.90 eV all of them do, a spread of 0.64 eV. The first polarisation lies along b and the last perpendicular to the bc plane, 90° apart.", "Up to 9 eV, the mean ε₂, smoothed by 0.1 eV, has a peak of 7.4 at 6.6 eV.", "The mean index rises by 0.2808 from 656 to 486 nm, for an Abbe number of 6.0, which doesn't count, since the crystal absorbs at or near those wavelengths.", "Sunlight (AM1.5G) offers 18.4 mA/cm² above the band gap of 1.84 eV, of which a film 500 nm thick on a mirror, with no reflection at its front, absorbs 9.1 by direct transitions. With only the radiative loss of a perfect absorber with that gap, a film's efficiency would be 12.8%. With so indirect a gap a real film also absorbs with a phonon's help, as silicon does, and could be far more efficient.", "Spin–orbit coupling, which is left out, narrows the least direct gap by 0.05 eV, and may move the onsets by as much. The absorption at 589 nm could then be much stronger."]}, "run_times": {"this_property": ["HSE06 single point with band energies (12 atoms, 48 k-points, bands at 4 k-points): 19 s on 16 vCPUs (Intel Xeon).", "r²SCAN+rVV10 single point with independent-particle optics (12 atoms, 60 k-points, 117 bands, k·p interpolation between the k-points): 95 s on 4 vCPUs (Intel Xeon).", "r²SCAN+rVV10 single point with independent-particle optics (12 atoms, 60 k-points, 1 k-point for the optics, 19 empty bands): 51 s on 4 vCPUs (Intel Xeon).", "Together these used 15 vCPU-minutes."]}}